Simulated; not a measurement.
{"title": "Electromigration barriers: the La adatom on LaSi2(101)", "crystal": {"formula": "LaSi2", "structure": "ThSi2 type", "space group": "I4_1/amd (141)", "r²SCAN conventional cell's edges in Å, and its angles": [4.376, 4.376, 13.696, 90.0, 90.0, 90.0]}, "face": "An ideal cut, bare and relaxed, with no search for a reconstruction or segregation. It has Si outermost. Of this plane's 6 ideal cuts it's the lowest in r²SCAN, at the exact composition. Those cuts are all between whole layers. A face with only part of its top layer wasn't among them, and can be lower.", "method": "Plane-wave PAW DFT, in a periodic slab of 80 atoms, 9.9 Å thick, with its lowest layers held, about 15 Å of vacuum and a dipole correction, at the perfect crystal's lattice at 0 K, with no spin–orbit coupling or zero-point energy. The learned potential PET-MAD proposed the starting structures, and gives none of the values. Structures and vibrations are r²SCAN's, without spin, with 0.25 eV of Gaussian smearing and k-points about 0.24 Å⁻¹ apart. Energies are single points on an interpolated mesh that is twice as fine, extrapolated from 0.15 eV of smearing to none, each with a search for lower electronic and magnetic states at 0.24 Å⁻¹. PBEsol and RPBE take those structures, scaled to their own volumes of the crystal. The smooth cutoff's middle is 360 eV in r²SCAN and 360 eV in the others. The vibrations of form 2, the saddle of hop 13, the saddle of hop 14, the saddle of hop 15, the saddle of hop 16 and the saddle of hop 19 were run separately, in 32 minutes on an H100, and aren't among its listed runs.", "lab_check": "This method missed its lab check. The main method differed from 11 measured barriers of a metal's own adatom, on faces of Al, Cu, Ir, Rh and W, by 22% on average (9 too high), and gave no value for 1 more. Our limit for passing is 20%. Vacancies, formation energies and compounds' faces are unchecked.", "our_tests": "In r²SCAN, on pure metals, larger slabs moved 47 defects' easiest barriers on average by 5% of their mean size (0.29 eV at most, and 8 by over 10%), their formation energies by 10% (0.22 eV, and 22), and 39 activation energies by 4% (0.28 eV, and 7). Denser k-points moved barriers and activation energies by under 1% on average, and δD's prefactor by up to twofold. Compounds' faces weren't tested so. A search can miss a lower form or route. ", "about": "As this defect travels it carries 1 La atom with it. A migration barrier is the highest saddle of the lowest route found on which the defect advances without end, over the lowest form that has the same atoms, which needn't lie on that route. How much it carries depends on its number too, so the activation energy adds its formation energy, with atoms taken from or given to the bulk. That is an effective energy at 300 °C, with the chemical potentials that the bulk's single defects set at the exact composition. δD is its number per area in equilibrium, with its vibrations' entropy, times its diffusion coefficient and an atom's volume, on a terrace with no steps or thermal expansion. Neither δD nor the activation energy is given where it forms for under 0.15 eV in this slab, since a face with so cheap a defect wouldn't stay as it was cut. Rates are from classical harmonic transition-state theory, with the forms in equilibrium with each other, and are poor for barriers under about 0.15 eV. All methods use r²SCAN's vibrations of all the free atoms, in which any mode under 0.7 THz counts as that, but for a saddle's unstable one. Diffusion is that of a walk on the listed hops. A hop with no prefactor of its own takes that of r²SCAN's limiting one, and a form with no vibrations of its own takes the entropy of r²SCAN's lowest. The walk's count of parallel paths can be threefold off. The temperatures stand for a working chip, an accelerated test and the hottest step in making its wiring, at zero pressure. The current's force isn't calculated here. Lengths are in Å, volumes in Å³, charges in e and moments in μB. Bader charges are rough, and are left out where the program found their basins unstable. In r²SCAN the La adatom on (101) rests at 0 K as Si vacancy, Si adatom and La adatom, which is 0.91 eV lower, and its barrier counts from there.", "search": {"about": "The potential tried the extra atom's hops, alone and in exchange with a neighbour. The defect could have at most two further misplaced atoms or empty sites, within about 5 Å, and no deeper than 1.6 Å. That width left out its displaced neighbours. A second search, from another seed, went on from the first. It sought no saddle over 7 eV. r²SCAN screened the likely hops by single points, and refined the lowest routes by climbing-image elastic bands.", "on the potential": {"forms": 32, "elastic bands": 2195}, "in r²SCAN": {"single points": 68, "relaxations": 22, "elastic bands": 27}}, "supercell": [[10.941, -7.189, 0.0], [10.941, 7.189, 0.0], [0.0, 0.0, 25.0]], "top layers of the clean face, in r²SCAN": {"Si": {"mean Bader charge": -0.51}, "La": {"mean Bader charge": 1.51}}, "forms, with energies over each method's lowest": [{"form": 1, "energy, eV": {"r²SCAN": 0.0, "PBEsol": 0.0, "RPBE": 0.0}, "in r²SCAN": {"parts": [{"part": "Si vacancy", "site's depth under the top": 0.0, "neighbours": {"Si": "2 at 2.70", "La": "1 at 2.90, 1 at 3.27, 1 at 3.30"}, "neighbours in the perfect cell": {"Si": "2 at 2.47", "La": "1 at 3.10, 2 at 3.19"}, "neighbours' mean Bader charges": {"Si": -0.59, "La": 1.49}}, {"part": "Si adatom", "height over the top": 0.74, "straight beneath": "Si, 8.9 down", "neighbours": {"Si": "1 at 2.31, 1 at 2.38", "La": "1 at 3.04, 1 at 3.20"}, "Bader charge": -0.46}, {"part": "La adatom", "height over the top": 1.2, "straight beneath": "La, 11.1 down", "neighbours": {"Si": "1 at 3.01, 2 at 3.04, 1 at 3.06, 2 at 3.15"}, "Bader charge": 1.48}], "the parts' distances from each other": [5.58, 5.45, 3.04], "structure": {"elements, in order": "Si20La10Si35La16", "positions": [[4.3764, 1.552, 7.1868], [15.3174, -3.4127, 7.8976], [13.1292, -2.3755, 8.229], [13.1292, -0.1512, 8.9397], [8.7528, 1.552, 7.1868], [8.7528, 3.7763, 7.8976], [17.5056, -2.3755, 8.229], [17.5056, -0.1512, 8.9397], [13.1292, 1.552, 7.1868], [13.1292, 3.7763, 7.8976], [10.941, 4.8135, 8.229], [10.941, 7.0378, 8.9397], [17.5056, 1.552, 7.1868], [6.5646, -3.4127, 7.8976], [4.3764, -2.3755, 8.229], [4.3764, -0.1512, 8.9397], [10.941, -5.637, 7.1868], [10.941, -3.4127, 7.8976], [8.7528, -2.3755, 8.229], [8.7528, -0.1512, 8.9397], [15.3174, -0.5973, 6.5], [13.1292, -5.1909, 9.6265], [19.6938, -0.5973, 6.5], [6.5646, 1.9981, 9.6265], [2.1882, -0.5973, 6.5], [10.941, 1.9981, 9.6265], [6.5646, -0.5973, 6.5], [15.3174, 1.9981, 9.6265], [10.941, -0.5973, 6.5], [8.7528, -5.1909, 9.6265], [4.3921, 0.3039, 11.3469], [4.3764, 2.5175, 12.0727], [13.1157, -3.6443, 12.3561], [13.1464, -1.4197, 12.9974], [13.1289, -0.994, 15.3429], [12.9019, -4.9402, 16.4308], [8.7283, 0.312, 11.3232], [8.748, 2.5252, 12.0507], [6.5589, 3.5227, 12.4562], [17.4867, -1.4153, 13.0268], [17.4714, -1.0386, 15.4002], [9.0415, 1.2907, 15.9852], [4.0973, 1.2161, 16.2213], [13.1512, 0.3046, 11.2913], [13.1479, 2.534, 12.0028], [10.9368, 3.5266, 12.3239], [10.9321, 5.7613, 12.9832], [10.9463, 6.2116, 15.363], [13.1805, 1.1794, 16.1374], [11.1022, 2.304, 16.3669], [17.4987, 0.3126, 11.3219], [17.5171, 2.5371, 12.0729], [15.3281, 3.5577, 12.3504], [4.3954, -1.4107, 13.0745], [4.4059, -0.964, 15.4805], [17.5151, 1.1637, 16.1632], [15.3219, 2.293, 16.4146], [10.928, -6.8703, 11.3007], [10.9244, -4.6576, 12.0539], [8.7528, -3.6224, 12.3719], [8.744, -1.3838, 13.0413], [8.826, -0.9377, 15.3731], [10.7526, -6.0331, 16.2336], [8.6517, -4.8473, 16.3954], [4.1942, -2.6964, 17.104], [15.3231, -1.8994, 10.6396], [2.1388, 0.7366, 13.6657], [15.194, -3.159, 14.8243], [8.7397, 5.2996, 10.6421], [6.5652, 0.7708, 13.9011], [8.8507, 4.0734, 14.7822], [13.1355, 5.3144, 10.6213], [10.9996, 0.7153, 13.646], [13.0987, 4.05, 14.6795], [6.5678, -1.8742, 10.6552], [15.3281, 0.7372, 13.6817], [6.6062, -3.0841, 14.8408], [10.9416, -1.8808, 10.6392], [19.6754, 0.7118, 13.694], [10.9038, -3.125, 14.8207], [2.0852, -0.5627, 17.5719]]}}}, {"form": 2, "energy, eV": {"r²SCAN": 0.15, "PBEsol": 0.11, "RPBE": 0.12}, "in r²SCAN": {"parts": [{"part": "Si vacancy", "site's depth under the top": 0.0}, {"part": "Si adatom", "height over the top": 0.71, "straight beneath": "Si, 8.8 down", "neighbours": {"Si": "1 at 2.33, 1 at 2.38", "La": "1 at 3.02, 1 at 3.17"}}, {"part": "La adatom", "height over the top": 1.2, "straight beneath": "La, 11.1 down", "neighbours": {"Si": "1 at 2.97, 1 at 3.02, 1 at 3.04, 1 at 3.10, 1 at 3.14, 1 at 3.15"}}], "the parts' distances from each other": [4.81, 5.03, 3.02], "its vibrations' entropy over form 1's, in k": -0.3, "its share of these defects at 300 °C": 0.03}}, {"form": 3, "energy, eV": {"r²SCAN": 0.85, "PBEsol": 0.79, "RPBE": 0.73}, "in r²SCAN": {"parts": [{"part": "Si vacancy", "site's depth under the top": 0.0}, {"part": "Si adatom", "height over the top": 0.24, "straight beneath": "La, 10.1 down", "neighbours": {"Si": "2 at 2.42, 1 at 2.50"}}, {"part": "La adatom", "height over the top": 1.09, "straight beneath": "La, 11.0 down", "neighbours": {"Si": "1 at 2.82, 1 at 3.03, 1 at 3.08, 1 at 3.11, 1 at 3.18"}}], "the parts' distances from each other": [2.85, 5.1, 4.18]}}, {"form": 4, "energy, eV": {"r²SCAN": 0.87, "PBEsol": 0.87, "RPBE": 0.79}, "in r²SCAN": {"parts": [{"part": "Si vacancy", "site's depth under the top": 0.0}, {"part": "Si adatom", "height over the top": 0.76, "straight beneath": "no atom", "neighbours": {"Si": "2 at 2.34", "La": "1 at 3.28"}}, {"part": "La adatom", "height over the top": 1.12, "straight beneath": "La, 11.0 down", "neighbours": {"Si": "2 at 2.95, 1 at 3.06, 1 at 3.07, 1 at 3.16, 1 at 3.28"}}], "the parts' distances from each other": [2.94, 5.34, 3.28]}}, {"form": 5, "energy, eV": {"r²SCAN": 0.91, "PBEsol": 0.99, "RPBE": 0.81}, "in r²SCAN": {"parts": [{"part": "La adatom", "height over the top": 1.06, "straight beneath": "La, 10.9 down", "neighbours": {"Si": "2 at 2.98, 1 at 3.01, 1 at 3.03, 1 at 3.06"}}], "other atoms far off any site, with that distance": [["Si", 1.27], ["Si", 1.06], ["Si", 0.94]]}}, {"form": 6, "energy, eV": {"r²SCAN": 0.93, "PBEsol": 0.76, "RPBE": 0.82}, "in r²SCAN": {"parts": [{"part": "La adatom", "height over the top": 1.1, "straight beneath": "La, 11.0 down", "neighbours": {"Si": "1 at 2.84, 2 at 3.05, 2 at 3.11"}}]}}, {"form": 7, "energy, eV": {"r²SCAN": 1.03, "PBEsol": 0.85, "RPBE": 0.85}, "in r²SCAN": {"parts": [{"part": "Si vacancy", "site's depth under the top": 0.3}, {"part": "Si vacancy", "site's depth under the top": 0.0}, {"part": "Si adatom", "height over the top": 0.44, "straight beneath": "La, 10.3 down", "neighbours": {"Si": "1 at 2.42, 1 at 2.46, 1 at 2.65"}}, {"part": "Si adatom", "height over the top": 0.62, "straight beneath": "Si, 8.8 down"}, {"part": "La adatom", "height over the top": 1.05, "straight beneath": "La, 10.9 down", "neighbours": {"Si": "1 at 2.90, 1 at 3.01, 1 at 3.09, 1 at 3.13, 1 at 3.15"}}], "dumbbell": "Si and Si share Si's site, 2.46 Å apart. Si and Si share Si's site, 2.46 Å apart.", "the parts' distances from each other": [2.47, 2.8, 3.83, 2.89, 3.18, 5.32, 5.12, 2.46, 3.99, 3.13]}}, {"form": 8, "energy, eV": {"r²SCAN": 1.03, "PBEsol": 1.0, "RPBE": 0.9}, "in r²SCAN": {"parts": [{"part": "Si vacancy", "site's depth under the top": 0.0}, {"part": "Si adatom", "height over the top": 0.44, "straight beneath": "no atom", "neighbours": {"Si": "1 at 2.38, 2 at 2.45"}}, {"part": "La adatom", "height over the top": 1.08, "straight beneath": "La, 10.9 down", "neighbours": {"Si": "1 at 2.82, 1 at 2.98, 1 at 3.12, 1 at 3.16, 1 at 3.21"}}], "the parts' distances from each other": [2.43, 5.01, 4.75], "other atoms far off any site, with that distance": [["Si", 0.61]]}}, {"form": 9, "energy, eV": {"r²SCAN": 1.12, "PBEsol": 1.16, "RPBE": 1.03}, "in r²SCAN": {"parts": [{"part": "La adatom", "height over the top": 1.18, "straight beneath": "La, 11.0 down", "neighbours": {"Si": "1 at 3.04, 3 at 3.06, 1 at 3.10, 1 at 3.13"}}], "other atoms far off any site, with that distance": [["Si", 2.19]]}}, {"form": 10, "energy, eV": {"r²SCAN": 1.17, "PBEsol": 1.26, "RPBE": 1.06}, "in r²SCAN": {"parts": [{"part": "Si vacancy", "site's depth under the top": 0.3}, {"part": "Si adatom", "height over the top": 0.6, "straight beneath": "Si, 8.7 down", "neighbours": {"Si": "1 at 2.33, 1 at 2.39", "La": "1 at 3.04, 1 at 3.16, 1 at 3.23"}}, {"part": "La adatom", "height over the top": 1.03, "straight beneath": "La, 10.9 down", "neighbours": {"Si": "1 at 2.95, 3 at 3.05, 1 at 3.14"}}], "the parts' distances from each other": [3.91, 2.99, 3.04], "other atoms far off any site, with that distance": [["Si", 1.17], ["Si", 1.15], ["Si", 0.82]]}}, {"form": 11, "energy, eV": {"r²SCAN": 1.37, "PBEsol": 1.19, "RPBE": 1.19}, "in r²SCAN": {"parts": [{"part": "La on Si's site", "site's depth under the top": 0.0}, {"part": "Si adatom", "height over the top": 0.14, "straight beneath": "La, 10.0 down", "neighbours": {"Si": "2 at 2.44, 2 at 3.00", "La": "1 at 2.85, 1 at 3.08, 1 at 3.13"}}], "the parts' distances from each other, from an antisite's lattice site": [2.75], "other atoms far off any site, with that distance": [["La", 1.22]]}}, {"form": 12, "energy, eV": {"r²SCAN": 1.38, "PBEsol": 1.44, "RPBE": 1.3}, "in r²SCAN": {"parts": [{"part": "Si vacancy", "site's depth under the top": 0.3}, {"part": "Si adatom", "height over the top": 0.62, "straight beneath": "Si, 8.8 down", "neighbours": {"Si": "1 at 2.32, 1 at 2.39", "La": "1 at 3.04, 1 at 3.15"}}, {"part": "La adatom", "height over the top": 1.08, "straight beneath": "La, 10.9 down", "neighbours": {"Si": "1 at 2.92, 2 at 3.05, 1 at 3.07, 1 at 3.16"}}], "the parts' distances from each other": [3.92, 2.98, 3.04]}}, {"form": 13, "energy, eV": {"r²SCAN": 1.43, "PBEsol": 1.49, "RPBE": 1.33}, "in r²SCAN": {"parts": [{"part": "La adatom", "height over the top": 0.92, "straight beneath": "La, 3.6 down", "neighbours": {"Si": "3 at 2.93, 2 at 3.41", "La": "1 at 3.64"}}], "dumbbell": "La and Si share Si's site, 2.93 Å apart.", "other atoms far off any site, with that distance": [["Si", 1.73], ["Si", 0.61], ["Si", 0.61]]}}, {"form": 14, "energy, eV": {"r²SCAN": 1.52, "PBEsol": 1.61, "RPBE": 1.49}, "in r²SCAN": {"parts": [{"part": "La on Si's site", "site's depth under the top": 0.3}, {"part": "Si adatom", "height over the top": 0.62, "straight beneath": "Si, 8.8 down", "neighbours": {"Si": "1 at 2.33, 1 at 2.39", "La": "1 at 3.13, 2 at 3.21"}}], "the parts' distances from each other, from an antisite's lattice site": [3.81], "other atoms far off any site, with that distance": [["La", 1.49]]}}, {"form": 15, "energy, eV": {"r²SCAN": 1.65, "PBEsol": 1.66, "RPBE": 1.54}, "in r²SCAN": {"parts": [{"part": "Si vacancy", "site's depth under the top": 0.0}, {"part": "Si adatom", "height over the top": 0.5, "straight beneath": "no atom", "neighbours": {"Si": "1 at 2.30, 1 at 2.40", "La": "1 at 2.91"}}, {"part": "La adatom", "height over the top": 1.4, "straight beneath": "no atom", "neighbours": {"Si": "1 at 2.75, 1 at 2.91, 1 at 3.15, 1 at 3.46"}}], "the parts' distances from each other": [2.89, 4.43, 2.91]}}, {"form": 16, "energy, eV": {"r²SCAN": 2.3, "PBEsol": 2.3, "RPBE": 2.19}, "in r²SCAN": {"parts": [{"part": "La adatom", "height over the top": 1.13, "straight beneath": "no atom", "neighbours": {"Si": "1 at 2.72, 1 at 2.96, 1 at 3.35, 1 at 3.64", "La": "1 at 3.17"}}], "other atoms far off any site, with that distance": [["Si", 1.0]]}}, {"form": 17, "energy, eV": {"r²SCAN": 2.36, "PBEsol": 2.37, "RPBE": 2.19}, "in r²SCAN": {"parts": [{"part": "La adatom", "height over the top": 1.1, "straight beneath": "no atom", "neighbours": {"Si": "1 at 2.81, 1 at 2.91, 1 at 3.38", "La": "1 at 3.36"}}], "other atoms far off any site, with that distance": [["Si", 1.27], ["Si", 1.19], ["Si", 0.81]]}}], "hops, with energies likewise": [{"hop": 1, "from form": 4, "to form": 3, "moves": ["Si goes 1.11 Å"], "saddle, eV": {"r²SCAN": 0.92, "PBEsol": 0.81, "RPBE": 0.8}}, {"hop": 2, "from form": 3, "to form": 8, "moves": ["Si goes 0.87 Å"], "saddle, eV": {"r²SCAN": 1.03, "PBEsol": 0.97, "RPBE": 0.9}}, {"hop": 3, "from form": 4, "to form": 1, "moves": ["Si goes 2.7 Å"], "saddle, eV": {"r²SCAN": 1.31, "PBEsol": 1.28, "RPBE": 1.2}}, {"hop": 4, "from form": 3, "to form": 6, "moves": ["Si goes 2.85 Å, from off the sites to Si's site"], "saddle, eV": {"r²SCAN": 1.36, "PBEsol": 1.29, "RPBE": 1.21}}, {"hop": 5, "from form": 7, "to form": 10, "moves": ["Si goes 2.65 Å"], "saddle, eV": {"r²SCAN": 1.49, "PBEsol": 1.44, "RPBE": 1.3}}, {"hop": 6, "from form": 12, "to form": 10, "moves": ["Si goes 1.22 Å, from Si's site to off the sites", "Si goes 0.99 Å, from Si's site to off the sites"], "saddle, eV": {"r²SCAN": 1.57, "PBEsol": 1.62, "RPBE": 1.44}}, {"hop": 7, "from form": 9, "to form": 6, "moves": ["Si goes 2.17 Å, from off the sites to Si's site"], "saddle, eV": {"r²SCAN": 1.72, "PBEsol": 1.51, "RPBE": 1.53}}, {"hop": 8, "from form": 12, "to form": 14, "moves": ["La goes 2.36 Å"], "saddle, eV": {"r²SCAN": 1.83}, "r²SCAN Vineyard prefactor from form 1, THz": 13.0}, {"hop": 9, "from form": 6, "to form": 13, "moves": ["Si goes 1.81 Å, from Si's site to off the sites", "La goes 1.56 Å"], "saddle, eV": {"r²SCAN": 1.86, "PBEsol": 1.73, "RPBE": 1.66}}, {"hop": 10, "from form": 15, "to form": 4, "moves": ["La goes 2.9 Å", "Si goes 2.0 Å"], "saddle, eV": {"r²SCAN": 1.83, "PBEsol": 1.67, "RPBE": 1.68}}, {"hop": 11, "from form": 3, "to form": 12, "moves": ["Si goes 3.91 Å, from Si's site to off the sites", "Si goes 2.97 Å, from off the sites to Si's site"], "saddle, eV": {"PBEsol": 1.87, "RPBE": 1.7}, "r²SCAN Vineyard prefactor from form 1, THz": 15.0, "note": "To within 0.15 Å, its saddle is also that of hop 12, and they share its rate in the diffusion."}, {"hop": 12, "from form": 7, "to form": 8, "moves": ["Si goes 3.73 Å, from off the sites to Si's site", "Si goes 1.17 Å"], "saddle, eV": {"r²SCAN": 1.9, "PBEsol": 1.87, "RPBE": 1.7}, "r²SCAN Vineyard prefactor from form 1, THz": 16.0, "note": "To within 0.15 Å, its saddle is also that of hop 11, and they share its rate in the diffusion."}, {"hop": 13, "from form": 12, "to form": 1, "moves": ["Si goes 3.07 Å, from Si's site to Si's site"], "saddle, eV": {"r²SCAN": 2.09, "PBEsol": 1.88, "RPBE": 1.88}, "r²SCAN Vineyard prefactor from form 1, THz": 330.0}, {"hop": 14, "from form": 6, "to form": 16, "moves": ["La goes 3.23 Å", "Si goes 1.04 Å, from Si's site to off the sites"], "saddle, eV": {"r²SCAN": 2.36, "PBEsol": 2.13, "RPBE": 2.2}, "r²SCAN Vineyard prefactor from form 1, THz": 120.0}, {"hop": 15, "from form": 11, "to form": 15, "moves": ["La goes 4.1 Å", "Si goes 0.92 Å"], "saddle, eV": {"r²SCAN": 2.41, "RPBE": 2.24}, "r²SCAN Vineyard prefactor from form 1, THz": 27.0}, {"hop": 16, "from form": 17, "to form": 16, "moves": ["Si goes 0.82 Å", "Si goes 0.6 Å, from off the sites to Si's site", "La goes 0.58 Å"], "saddle, eV": {"r²SCAN": 2.41, "PBEsol": 2.41, "RPBE": 2.24}, "r²SCAN Vineyard prefactor from form 1, THz": 42.0}, {"hop": 17, "from form": 13, "to form": 9, "moves": ["La goes 5.92 Å"], "saddle, eV": {"PBEsol": 2.65}, "r²SCAN Vineyard prefactor from form 1, THz": 12.0}, {"hop": 18, "from form": 16, "to form": 6, "moves": ["La goes 4.29 Å"], "saddle, eV": {"r²SCAN": 2.51, "PBEsol": 2.7, "RPBE": 2.33}, "r²SCAN Vineyard prefactor from form 1, THz": 21.0}, {"hop": 19, "from form": 11, "to form": 17, "moves": ["Si goes 2.18 Å", "La goes 1.42 Å"], "saddle, eV": {"r²SCAN": 2.58, "PBEsol": 2.49, "RPBE": 2.35}, "r²SCAN Vineyard prefactor from form 1, THz": 40.0}], "directions": {"along [010]": {"the hops in one period of r²SCAN's route, each in some orientation and sense": [11, 8, 8, 11, 4, 4], "limiting hop": {"r²SCAN": 11, "PBEsol": 8, "RPBE": 8}, "form 1 isn't on this route, whose barrier from its own lowest form is, in eV": {"r²SCAN": 1.05, "PBEsol": 1.16, "RPBE": 1.03}, "each method's limiting saddle over the plain La adatom on (101), eV": {"r²SCAN": 0.99, "PBEsol": 0.92, "RPBE": 0.96}, "limiting saddle, in r²SCAN": {"moving atoms": [{"element": "Si", "off the straight line": 1.07, "neighbours": {"Si": "1 at 2.30, 1 at 2.36", "La": "1 at 3.14, 1 at 3.22"}, "Bader charge": -0.2}, {"element": "Si", "off the straight line": 0.77, "neighbours": {"Si": "1 at 2.30, 1 at 2.31, 1 at 2.37"}, "Bader charge": -0.41}], "structure": {"elements, in order": "Si20La10Si35La16", "positions": [[4.3764, 1.552, 7.1868], [15.3174, -3.4127, 7.8976], [13.1292, -2.3755, 8.229], [13.1292, -0.1512, 8.9397], [8.7528, 1.552, 7.1868], [8.7528, 3.7763, 7.8976], [17.5056, -2.3755, 8.229], [17.5056, -0.1512, 8.9397], [13.1292, 1.552, 7.1868], [13.1292, 3.7763, 7.8976], [10.941, 4.8135, 8.229], [10.941, 7.0378, 8.9397], [17.5056, 1.552, 7.1868], [6.5646, -3.4127, 7.8976], [4.3764, -2.3755, 8.229], [4.3764, -0.1512, 8.9397], [10.941, -5.637, 7.1868], [10.941, -3.4127, 7.8976], [8.7528, -2.3755, 8.229], [8.7528, -0.1512, 8.9397], [15.3174, -0.5973, 6.5], [13.1292, -5.1909, 9.6265], [19.6938, -0.5973, 6.5], [6.5646, 1.9981, 9.6265], [2.1882, -0.5973, 6.5], [10.941, 1.9981, 9.6265], [6.5646, -0.5973, 6.5], [15.3174, 1.9981, 9.6265], [10.941, -0.5973, 6.5], [8.7528, -5.1909, 9.6265], [4.3897, 0.3028, 11.2978], [4.3971, 2.5285, 12.0213], [13.1568, -3.6329, 12.3283], [13.1351, -1.4167, 13.0284], [13.1639, -0.9499, 15.406], [4.507, 1.1902, 16.109], [13.3836, -4.8316, 16.4027], [8.7499, 0.3035, 11.322], [8.7521, 2.5161, 12.0891], [6.5793, 3.5452, 12.3544], [17.5681, -1.4151, 13.0478], [17.3954, -0.6014, 15.2461], [8.7022, 1.1581, 16.0745], [6.5982, 2.3373, 16.388], [13.1139, 0.308, 11.3074], [13.0873, 2.5294, 12.0266], [10.9194, 3.5447, 12.3866], [10.9105, 5.7987, 12.9894], [11.1327, 6.2444, 15.373], [12.8968, 1.2289, 16.2125], [10.7754, 2.3241, 16.4451], [17.5177, 0.3195, 11.326], [17.4987, 2.5327, 12.0699], [15.2854, 3.5511, 12.3321], [4.3759, -1.4306, 13.0005], [4.3613, -1.011, 15.3427], [18.4387, -1.2045, 17.2715], [20.3615, -0.0901, 16.6749], [10.9456, -6.8506, 11.299], [10.9645, -4.6384, 12.0416], [8.7598, -3.6548, 12.4301], [8.7335, -1.4278, 13.0221], [8.7001, -1.0897, 15.3833], [11.2463, -5.8751, 16.0988], [4.0192, -4.8641, 16.3976], [15.3269, -1.8751, 10.6383], [2.2318, 0.7342, 13.6851], [15.3512, -3.1197, 14.7064], [8.7467, 5.2999, 10.6386], [6.5687, 0.7144, 13.6755], [8.7407, 4.1756, 14.913], [13.1245, 5.309, 10.6455], [10.9104, 0.7049, 13.7067], [13.0791, 4.0549, 14.7644], [6.5644, -1.8939, 10.6396], [15.2521, 0.7763, 13.6674], [6.3816, -3.1737, 14.8215], [10.9405, -1.8832, 10.6464], [19.7862, 0.785, 13.695], [11.0731, -3.098, 14.7722], [4.4947, 6.8915, 17.4333]]}}}, "across [010]": {"the hops in one period of r²SCAN's route, each in some orientation and sense": [17, 7, 9], "limiting hop": {"r²SCAN": 17, "PBEsol": 15, "RPBE": 17}, "form 1 isn't on this route, whose barrier from its own lowest form is, in eV": {"r²SCAN": 1.55, "PBEsol": 1.9, "RPBE": 1.5}, "each method's limiting saddle over the plain La adatom on (101), eV": {"r²SCAN": 1.57, "PBEsol": 1.53, "RPBE": 1.52}, "limiting saddle, in r²SCAN": {"moving atoms": [{"element": "La", "off the straight line": 1.2, "neighbours": {"Si": "1 at 2.72, 1 at 2.79, 1 at 3.48"}, "Bader charge": 1.38}], "structure": {"elements, in order": "Si20La10Si35La16", "positions": [[4.3764, 1.552, 7.1868], [15.3174, -3.4127, 7.8976], [13.1292, -2.3755, 8.229], [13.1292, -0.1512, 8.9397], [8.7528, 1.552, 7.1868], [8.7528, 3.7763, 7.8976], [17.5056, -2.3755, 8.229], [17.5056, -0.1512, 8.9397], [13.1292, 1.552, 7.1868], [13.1292, 3.7763, 7.8976], [10.941, 4.8135, 8.229], [10.941, 7.0378, 8.9397], [17.5056, 1.552, 7.1868], [6.5646, -3.4127, 7.8976], [4.3764, -2.3755, 8.229], [4.3764, -0.1512, 8.9397], [10.941, -5.637, 7.1868], [10.941, -3.4127, 7.8976], [8.7528, -2.3755, 8.229], [8.7528, -0.1512, 8.9397], [15.3174, -0.5973, 6.5], [13.1292, -5.1909, 9.6265], [19.6938, -0.5973, 6.5], [6.5646, 1.9981, 9.6265], [2.1882, -0.5973, 6.5], [10.941, 1.9981, 9.6265], [6.5646, -0.5973, 6.5], [15.3174, 1.9981, 9.6265], [10.941, -0.5973, 6.5], [8.7528, -5.1909, 9.6265], [4.354, 0.3191, 11.3323], [4.3884, 2.5183, 12.0998], [13.135, -3.6714, 12.3902], [13.138, -1.4514, 13.0538], [13.166, -0.9632, 15.412], [4.7142, 1.2145, 16.1062], [8.7687, 0.3098, 11.2921], [8.7823, 2.5256, 12.0397], [6.5889, 3.526, 12.3813], [17.4997, -1.4268, 13.0123], [17.5279, -0.9888, 15.3601], [8.9014, 1.1415, 16.1234], [6.7941, 2.2296, 16.4093], [13.1375, 0.2885, 11.3414], [13.1388, 2.5219, 12.0577], [10.9605, 3.5555, 12.3646], [10.9671, 5.7956, 13.0045], [10.9473, 6.154, 15.3382], [13.1371, 1.2315, 16.1544], [11.0013, 2.3275, 16.384], [17.4913, 0.2991, 11.2998], [17.4751, 2.522, 12.0322], [15.3086, 3.5719, 12.3715], [4.3545, -1.3792, 13.0488], [4.4402, -0.9694, 15.3878], [17.3934, 1.1656, 16.2083], [15.2826, 2.3358, 16.4056], [10.9532, -6.8769, 11.3198], [10.9352, -4.6737, 12.0501], [8.718, -3.6665, 12.3351], [8.7421, -1.4256, 12.9682], [8.7394, -1.0177, 15.3089], [10.5755, -6.0641, 15.9899], [8.6074, -4.924, 16.5278], [12.9765, -2.7218, 16.8406], [15.3171, -1.8935, 10.6427], [2.2179, 0.8196, 13.9677], [15.4048, -3.1605, 14.9172], [8.7599, 5.3034, 10.6311], [6.6159, 0.7064, 13.6811], [8.7789, 4.0529, 14.8082], [13.1355, 5.3169, 10.6446], [10.9538, 0.7177, 13.6799], [13.1574, 4.0881, 14.8157], [6.5475, -1.8757, 10.6283], [15.32, 0.7132, 13.7016], [6.5271, -3.1342, 14.788], [10.9512, -1.8913, 10.6299], [19.6371, 0.725, 13.688], [10.8421, -3.122, 14.7167], [11.6713, -4.702, 18.1681]]}}}}, "for reference, copper's adatom on (111), calculated alike": {"migration barrier, eV": {"r²SCAN": 0.05, "PBEsol": 0.05, "RPBE": 0.05}, "activation energy, with its formation, eV": {"r²SCAN": 0.94, "PBEsol": 0.99, "RPBE": 0.75}}, "doubts": ["In r²SCAN the Si vacancy on (101) forms for under 0.15 eV, so in equilibrium this face wouldn't stay as it was cut.", "Some of these results are doubtful; see the notes after them."], "notes_on_the_results": {"doubts": ["The potential's search left paths untried or unsettled that might be lower.", "On the potential it also had a lower form that was too wide, deep or tangled to be followed.", "We chose this cut among ideal ones. ", "In r²SCAN the La adatom on (101) forms for under 0.15 eV, so in equilibrium this face wouldn't stay as it was cut.", "In r²SCAN the Si adatom on (101) forms for under 0.15 eV, so in equilibrium this face wouldn't stay as it was cut."]}, "run_times": ["r²SCAN relaxation of the crystal, and its stresses in each functional, in the DFT code (6 atoms): 198 s on 16 vCPUs (AMD EPYC).", "r²SCAN relaxation of the clean face in the DFT code (16 atoms): 16 s on 16 vCPUs (AMD EPYC).", "r²SCAN relaxation, 23 runs (80 to 81 atoms): 9 to 30 s each on one H100.", "r²SCAN single point, with a search for lower electronic states, in the DFT code, 37 runs (80 to 81 atoms): 17 to 36 s each on one H100.", "PBEsol single point, with a search for lower electronic states, in the DFT code, 37 runs (80 to 81 atoms): 14 to 28 s each on one H100.", "RPBE single point, with a search for lower electronic states, in the DFT code, 37 runs (80 to 81 atoms): 15 to 28 s each on one H100.", "r²SCAN vibrations in the DFT code (80 atoms): 47 s on one H100.", "search for forms and paths on a learned potential (81 atoms): 6,185 s on 16 vCPUs (AMD EPYC).", "r²SCAN single points on proposed structures in the DFT code, 12 runs (81 atoms): 9 to 29 s each on one H100.", "r²SCAN climbing-image elastic band in the DFT code, 27 runs (81 atoms): 19 to 85 s each on one H100.", "r²SCAN vibrations, for some of the atoms, in the DFT code, 24 runs (81 atoms): 72 to 93 s each on one H100.", "search for forms and paths on a learned potential, 2 runs (81 atoms): 2,097 to 3,768 s each on 32 vCPUs (AMD EPYC)."]}